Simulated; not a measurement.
{"formula": "Hf2In", "space_group": "I4/mmm", "property": "surface energy and work function", "of": {"face": "(0 0 1)", "terminations": ["In, with Hf at 2.36 Å beneath it as cut", "Hf, with Hf at 2.18 Å beneath it as cut"]}, "method": {"name": "r²SCAN on a slab", "program": "dft", "known_error": "In our r²SCAN tests, work functions were 0.2 eV too low on average and up to 0.7 (37 faces of 16 crystals), and five elements' mean surface energies within 21% of measurement; compounds' are untested."}, "notes": ["The surface stress is rough: in our test on one face of a metal, it went from 0.8 to 1.9 N/m with the mesh and the thickness.", "The cut breaks 41.9 Hf–In (3.22 Å) bonds per nm², for the two new faces together.", "The slab's two sides differ, so its energy and stress are their means, and any pair of numbers is in the order of the terminations.", "The slab is bare and stoichiometric. A learned potential (PET-OMat) chose its cut and starting positions, from which r²SCAN relaxed it, with its middle held. A reconstruction may have been missed, and no other thickness was tried.", "The values leave out spin–orbit coupling."], "structure": {"cell": {"a": 3.091, "c": 13.8}, "sites": [["Hf", "4e", 0, 0, 0.329], ["In", "2a", 0, 0, 0]], "relaxed_in": "r²SCAN", "starting_structure": "a guess, made by putting other elements into another crystal's structure, and relaxing or resizing it with learned potentials", "slab": {"atoms": 6, "thickness_A": 13.8, "surface_cell": {"a": 3.09, "b": 3.09, "gamma": 90.0}}}, "values": {"mean_surface_energy_J_per_m2": 1.65, "work_function_eV": [4.67, 4.09], "mean_tensile_surface_stress_averaged_over_directions_N_per_m": 0.7, "outer_atoms_move_out_from_slab_middle_A": [{"In": 0.03}, {"Hf": -0.09}]}, "ground_state": {"method": "r²SCAN", "program": "dft", "energy_above_hull_meV_per_atom": 0, "magnetic_order": "none"}, "run_times": {"this_property": ["The learned potential PET-OMat, first guess at the structure, which DFT may not use (3 atoms): 19 s on 4 vCPUs (Intel Xeon).", "The learned potential PET-OMat, screening and relaxations of candidate slabs, 3 runs (at most 112 atoms): from 18 s (1 face) to 92 s (13 faces) on 16 vCPUs, summing to 2.2 min.", "r²SCAN relaxation in a fixed cell, 3 runs (cell with vacuum): from 50 s (18 atoms, 60 k-points, 4 steps) to 77 s (30 atoms, 36 k-points, 6 steps) on 16 vCPUs (Intel Xeon), summing to 3.3 min.", "r²SCAN relaxation in a fixed cell (6 atoms, 144 k-points, cell with vacuum, 4 steps): 49 s on 4 vCPUs (Intel Xeon).", "r²SCAN single point, 3 runs (cell with vacuum): from 26 s (15 atoms, 144 k-points) to 4.0 min (30 atoms, 72 k-points) on 16 vCPUs, summing to 5.7 min.", "r²SCAN single point, 5 runs: from 65 s (6 atoms, 324 k-points, cell with vacuum) to 4.8 min (6 atoms, 1,584 k-points) on 4 vCPUs (Intel Xeon), summing to 11 min.", "Together these used 3.8 vCPU-hours.", "These runs were for 4 cuts of its faces together."]}}